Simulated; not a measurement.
{"series": "N going under NiAl(100)", "what_changes": "the coverage", "about": "These values are gathered from the members' own records, and the series may have further members that aren't given here. A pair of members is compared in the methods that have both. The methods disagree on it if two put it in opposite orders, each by more than any stated margin, and it's otherwise too close to tell if one is within that margin. Signs are counted likewise. A percentage is null where the mean size is within the margin. Agreement between methods doesn't show that they're right.", "quantities": [{"quantity": "the shallow state's energy over that on the face, in eV", "methods_and_checks": ["Plane-wave PAW DFT in VASP 6.6.1, with its usual datasets at 450 eV. rev-vdW-DF2 made the structures, from the proposals of the learned potential PET-MAD. RPBE, BEEF-vdW and r²SCAN+rVV10 are single points on those, with all lengths scaled to each one's own lattice. The face is an ideal one, in a small cell with no other defect, and energies are electronic unless they say otherwise. The shallow zone is the first 2 to 3 Å under the face, and the deep one the next as many. The values are for one atom going under, while any others stay on the face. Our check against measurements, mostly quoted ones, had only lone atoms in pure metals, with no halogen and only two on a lattice site. It added the interstitials' zero-point energies. For the deepest H's energy against the enthalpy of solution in the bulk, in 14 cases (H), rev-vdW-DF2 was off by a mean 0.11 eV (24% of their mean size), and by 21% in the changes between them, which met our mark. The first figure is 42% in RPBE, 52% in BEEF-vdW and 23% in r²SCAN+rVV10. For the face's state against the deepest, beside the enthalpy of segregation, in 15 cases (C, S, Si and H), rev-vdW-DF2 was off by a mean 0.29 eV (23% of their mean size), and by 56% in the changes between them, which missed our mark. The first figure is 25% in RPBE, 25% in BEEF-vdW and 30% in r²SCAN+rVV10. Those on a lattice site were off by 0.70 eV (50%) and 0.75 eV (79%), against measurements that we had marked beforehand as weak. For the barriers against measured ones, most of which are of diffusion in the bulk and were set beside the inner hop's, in 15 cases (C, H, N and O), rev-vdW-DF2 was off by a mean 0.24 eV (18% of their mean size), and by 34% in the changes between them, which missed our mark. The first figure is 17% in RPBE, 19% in BEEF-vdW and 19% in r²SCAN+rVV10."], "members": [{"member": "1.5 on each nm²", "note": "The clean slab may be a magnet, as its test with spin gave no usable energy. The top before the deep state may be a magnet, as its test with spin gave no usable energy.", "rev-vdW-DF2": 1.95, "RPBE": 2.08, "BEEF-vdW": 2.13, "r²SCAN+rVV10": 2.42}, {"member": "4.5 on each nm²", "note": "The clean slab may be a magnet, as its test with spin gave no usable energy.", "rev-vdW-DF2": 1.69, "RPBE": 1.87, "BEEF-vdW": 1.89, "r²SCAN+rVV10": 2.09}, {"member": "10.6 on each nm²", "note": "The clean slab may be a magnet, as its test with spin gave no usable energy. The shallow state isn't the lowest that was found. A structure with a further guest on another site lies 0.10 eV lower, in rev-vdW-DF2 on the structures' mesh, and such structures weren't sought for themselves.", "rev-vdW-DF2": 2.27, "RPBE": 2.9, "BEEF-vdW": 3.01, "r²SCAN+rVV10": 1.98}], "agreement": {"margin": 0.05, "all methods": {"on_each_member's_sign": {"agree": 3, "disagree": 0}, "on_each_pair's_order": {"agree": 1, "disagree": 2}}, "RPBE against rev-vdW-DF2": {"on_each_member's_sign": {"agree": 3, "disagree": 0}, "on_each_pair's_order": {"agree": 3, "disagree": 0}, "mean_difference": 0.313, "mean_absolute_difference_as_percent_of_the_mean_size": 15.9, "mean_absolute_difference_in_changes_between_members_as_percent_of_their_mean_size": 86.2}, "BEEF-vdW against rev-vdW-DF2": {"on_each_member's_sign": {"agree": 3, "disagree": 0}, "on_each_pair's_order": {"agree": 3, "disagree": 0}, "mean_difference": 0.373, "mean_absolute_difference_as_percent_of_the_mean_size": 19.0, "mean_absolute_difference_in_changes_between_members_as_percent_of_their_mean_size": 96.6}, "r²SCAN+rVV10 against rev-vdW-DF2": {"on_each_member's_sign": {"agree": 3, "disagree": 0}, "on_each_pair's_order": {"agree": 1, "disagree": 2}, "mean_difference": 0.193, "mean_absolute_difference_as_percent_of_the_mean_size": 19.6, "mean_absolute_difference_in_changes_between_members_as_percent_of_their_mean_size": 131.0}}}, {"quantity": "the deep state's energy over that on the face, in eV", "methods_and_checks": ["Plane-wave PAW DFT in VASP 6.6.1, with its usual datasets at 450 eV. rev-vdW-DF2 made the structures, from the proposals of the learned potential PET-MAD. RPBE, BEEF-vdW and r²SCAN+rVV10 are single points on those, with all lengths scaled to each one's own lattice. The face is an ideal one, in a small cell with no other defect, and energies are electronic unless they say otherwise. The shallow zone is the first 2 to 3 Å under the face, and the deep one the next as many. The values are for one atom going under, while any others stay on the face. Our check against measurements, mostly quoted ones, had only lone atoms in pure metals, with no halogen and only two on a lattice site. It added the interstitials' zero-point energies. For the deepest H's energy against the enthalpy of solution in the bulk, in 14 cases (H), rev-vdW-DF2 was off by a mean 0.11 eV (24% of their mean size), and by 21% in the changes between them, which met our mark. The first figure is 42% in RPBE, 52% in BEEF-vdW and 23% in r²SCAN+rVV10. For the face's state against the deepest, beside the enthalpy of segregation, in 15 cases (C, S, Si and H), rev-vdW-DF2 was off by a mean 0.29 eV (23% of their mean size), and by 56% in the changes between them, which missed our mark. The first figure is 25% in RPBE, 25% in BEEF-vdW and 30% in r²SCAN+rVV10. Those on a lattice site were off by 0.70 eV (50%) and 0.75 eV (79%), against measurements that we had marked beforehand as weak. For the barriers against measured ones, most of which are of diffusion in the bulk and were set beside the inner hop's, in 15 cases (C, H, N and O), rev-vdW-DF2 was off by a mean 0.24 eV (18% of their mean size), and by 34% in the changes between them, which missed our mark. The first figure is 17% in RPBE, 19% in BEEF-vdW and 19% in r²SCAN+rVV10."], "members": [{"member": "1.5 on each nm²", "note": "The clean slab may be a magnet, as its test with spin gave no usable energy. The top before the deep state may be a magnet, as its test with spin gave no usable energy.", "rev-vdW-DF2": 2.59, "RPBE": 2.71, "BEEF-vdW": 2.8, "r²SCAN+rVV10": 3.01}, {"member": "4.5 on each nm²", "note": "The clean slab may be a magnet, as its test with spin gave no usable energy.", "rev-vdW-DF2": 2.34, "RPBE": 2.43, "BEEF-vdW": 2.55, "r²SCAN+rVV10": 2.74}, {"member": "10.6 on each nm²", "note": "The clean slab may be a magnet, as its test with spin gave no usable energy. The shallow state isn't the lowest that was found. A structure with a further guest on another site lies 0.10 eV lower, in rev-vdW-DF2 on the structures' mesh, and such structures weren't sought for themselves.", "rev-vdW-DF2": 2.85, "RPBE": 3.06, "BEEF-vdW": 3.22, "r²SCAN+rVV10": 3.0}], "agreement": {"margin": 0.05, "all methods": {"on_each_member's_sign": {"agree": 3, "disagree": 0}, "on_each_pair's_order": {"agree": 2, "disagree": 0, "too_close_to_tell": 1}}, "RPBE against rev-vdW-DF2": {"on_each_member's_sign": {"agree": 3, "disagree": 0}, "on_each_pair's_order": {"agree": 3, "disagree": 0}, "mean_difference": 0.14, "mean_absolute_difference_as_percent_of_the_mean_size": 5.4, "mean_absolute_difference_in_changes_between_members_as_percent_of_their_mean_size": 23.5}, "BEEF-vdW against rev-vdW-DF2": {"on_each_member's_sign": {"agree": 3, "disagree": 0}, "on_each_pair's_order": {"agree": 3, "disagree": 0}, "mean_difference": 0.263, "mean_absolute_difference_as_percent_of_the_mean_size": 10.2, "mean_absolute_difference_in_changes_between_members_as_percent_of_their_mean_size": 31.4}, "r²SCAN+rVV10 against rev-vdW-DF2": {"on_each_member's_sign": {"agree": 3, "disagree": 0}, "on_each_pair's_order": {"agree": 2, "disagree": 0, "too_close_to_tell": 1}, "mean_difference": 0.323, "mean_absolute_difference_as_percent_of_the_mean_size": 12.5, "mean_absolute_difference_in_changes_between_members_as_percent_of_their_mean_size": 52.9}}}, {"quantity": "the barrier from the face to the shallow state, in eV", "methods_and_checks": ["Plane-wave PAW DFT in VASP 6.6.1, with its usual datasets at 450 eV. rev-vdW-DF2 made the structures, from the proposals of the learned potential PET-MAD. RPBE, BEEF-vdW and r²SCAN+rVV10 are single points on those, with all lengths scaled to each one's own lattice. The face is an ideal one, in a small cell with no other defect, and energies are electronic unless they say otherwise. The shallow zone is the first 2 to 3 Å under the face, and the deep one the next as many. The values are for one atom going under, while any others stay on the face. Our check against measurements, mostly quoted ones, had only lone atoms in pure metals, with no halogen and only two on a lattice site. It added the interstitials' zero-point energies. For the deepest H's energy against the enthalpy of solution in the bulk, in 14 cases (H), rev-vdW-DF2 was off by a mean 0.11 eV (24% of their mean size), and by 21% in the changes between them, which met our mark. The first figure is 42% in RPBE, 52% in BEEF-vdW and 23% in r²SCAN+rVV10. For the face's state against the deepest, beside the enthalpy of segregation, in 15 cases (C, S, Si and H), rev-vdW-DF2 was off by a mean 0.29 eV (23% of their mean size), and by 56% in the changes between them, which missed our mark. The first figure is 25% in RPBE, 25% in BEEF-vdW and 30% in r²SCAN+rVV10. Those on a lattice site were off by 0.70 eV (50%) and 0.75 eV (79%), against measurements that we had marked beforehand as weak. For the barriers against measured ones, most of which are of diffusion in the bulk and were set beside the inner hop's, in 15 cases (C, H, N and O), rev-vdW-DF2 was off by a mean 0.24 eV (18% of their mean size), and by 34% in the changes between them, which missed our mark. The first figure is 17% in RPBE, 19% in BEEF-vdW and 19% in r²SCAN+rVV10."], "members": [{"member": "1.5 on each nm²", "note": "The clean slab may be a magnet, as its test with spin gave no usable energy. The top before the deep state may be a magnet, as its test with spin gave no usable energy.", "rev-vdW-DF2": 2.18, "RPBE": 2.33, "BEEF-vdW": 2.4, "r²SCAN+rVV10": 2.63}, {"member": "4.5 on each nm²", "note": "The clean slab may be a magnet, as its test with spin gave no usable energy.", "rev-vdW-DF2": 1.71, "RPBE": 1.89, "BEEF-vdW": 1.9, "r²SCAN+rVV10": 2.12}, {"member": "10.6 on each nm²", "note": "The clean slab may be a magnet, as its test with spin gave no usable energy. The shallow state isn't the lowest that was found. A structure with a further guest on another site lies 0.10 eV lower, in rev-vdW-DF2 on the structures' mesh, and such structures weren't sought for themselves.", "rev-vdW-DF2": 5.61, "RPBE": 5.8, "BEEF-vdW": 6.0, "r²SCAN+rVV10": 5.64}], "agreement": {"margin": 0.05, "all methods": {"on_each_member's_sign": {"agree": 3, "disagree": 0}, "on_each_pair's_order": {"agree": 3, "disagree": 0}}, "RPBE against rev-vdW-DF2": {"on_each_member's_sign": {"agree": 3, "disagree": 0}, "on_each_pair's_order": {"agree": 3, "disagree": 0}, "mean_difference": 0.173, "mean_absolute_difference_as_percent_of_the_mean_size": 5.5, "mean_absolute_difference_in_changes_between_members_as_percent_of_their_mean_size": 1.0}, "BEEF-vdW against rev-vdW-DF2": {"on_each_member's_sign": {"agree": 3, "disagree": 0}, "on_each_pair's_order": {"agree": 3, "disagree": 0}, "mean_difference": 0.267, "mean_absolute_difference_as_percent_of_the_mean_size": 8.4, "mean_absolute_difference_in_changes_between_members_as_percent_of_their_mean_size": 5.1}, "r²SCAN+rVV10 against rev-vdW-DF2": {"on_each_member's_sign": {"agree": 3, "disagree": 0}, "on_each_pair's_order": {"agree": 3, "disagree": 0}, "mean_difference": 0.297, "mean_absolute_difference_as_percent_of_the_mean_size": 9.4, "mean_absolute_difference_in_changes_between_members_as_percent_of_their_mean_size": 10.8}}}]}